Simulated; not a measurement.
{"formula": "Cr2GaC", "space_group": "P6_3/mmc", "property": "the elastic constants, and the bulk, shear and Young's moduli", "method": {"name": "small strains, starting from the crystal as relaxed in r²SCAN+rVV10", "program": "our DFT code", "run_in": "r²SCAN+rVV10", "as_run": ["Our DFT code strained the relaxed crystal, in r²SCAN+rVV10."], "in_general": "The cell is strained slightly along each independent direction, its atoms are relaxed, and the elastic constants are read from the stresses, in the ground state's own method and magnetic order. The moduli are Hill's means for a dense polycrystal at 0 K. They say how a perfect crystal gives at first, and nothing of when it yields or breaks. Our DFT code, VASP or ABINIT gives the forces and stresses, and our own scripts fit the constants to them. Outside our DFT code they also relax the atoms, and they correct VASP's stress for its cutoff."}, "notes": ["Our DFT code strained the relaxed crystal, in r²SCAN+rVV10."], "structure": {"cell": {"a": 2.954, "c": 12.431}, "sites": [["Cr", "4f", "1/3", "2/3", 0.5836], ["Ga", "2c", "1/3", "2/3", 0.25], ["C", "2a", 0, 0, 0]], "relaxed_in": "r²SCAN+rVV10", "starting_structure": "a calculated one from the Materials Project"}, "values": {"bulk_modulus_in_GPa": 147, "shear_modulus_in_GPa": 97, "Young's_modulus_in_GPa": 238}, "notes_on_the_results": {"notes": ["Elastic constants in GPa (atoms relaxed under strains of about 2%, x along a and y in the plane of a and b): C₁₁ = 267, C₁₂ = 95.9, C₁₃ = 77.4, C₃₃ = 291, C₄₄ = 105.", "A polycrystal, by Hill's mean: bulk modulus 147 GPa, shear modulus 96.7 GPa, Young's modulus 238 GPa, Poisson's ratio 0.23."]}, "run_times": {"this_calculation": ["Our DFT code, r²SCAN+rVV10 relaxation in a fixed cell for the elastic constants, 5 runs (8 atoms, 3,174 k-points, spin-polarised): from 71 s (3 steps) to 6.5 min (5 steps) on 16 vCPUs, summing to 16 min."]}}